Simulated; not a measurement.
{"series": "Core levels after adsorption of PhSH on the metals, nitrides and oxides that meet in selective deposition", "what_changes": "the surface", "about": "These values are gathered from the members' own records, and the series may have further members that aren't given here. A pair of members is compared in the methods that have both. The methods disagree on it if two put it in opposite orders, each by more than any stated margin, and it's otherwise too close to tell if one is within that margin. Signs are counted likewise. A percentage is null where the mean size is within the margin. Agreement between methods doesn't show that they're right.", "quantities": [{"quantity": "S 2p3/2 binding energy from the Fermi level, in eV", "methods_and_checks": ["Plane-wave PAW DFT in VASP 6.6.1, as the difference of total energies with and without a core hole, corrected on a surface for the hole's periodic images. Each functional takes the same structure, which r²SCAN+rVV10 in our DFT code relaxed, mostly from a learned potential's proposal. Each element's binding energies are tied to one measured line, so the functionals' agreement on their size shows little, and it's their changes between members that test them. The runs have a frozen core, and on our test molecules r²SCAN's 2p shifts of Al, Si, P and S were on average 6 to 7% larger than all-electron PySCF's, by up to 0.6 eV, and some metals' were off by as large a share or more. A small shift whose initial- and final-state parts nearly cancel can be off by a larger one. A member with unlike atoms of an element gives the sort that its note names. Unless the quantity names an element, that atom can be of another element from one member to the next, as the one that binds comes first. Outside metals each face has its own zero, its vacuum level, so a change of binding energy between faces includes that of their potentials, and spectra wouldn't show it as it stands. Members can differ in their site and coverage, and their own records have the known errors."], "members": [{"member": "bare Cu(111)", "note": "2p3/2 of S in PhSH, bonded to H and C, and to Cu of the surface; its sort is unchecked against measurements", "r²SCAN": 163.99, "RPBE": 163.95, "PBEsol": 163.9}, {"member": "bare Co(0001)", "note": "2p3/2 of S in PhSH, bonded to H and C, and to 2 Co of the surface; its sort is unchecked against measurements", "r²SCAN": 164.0, "RPBE": 163.94, "PBEsol": 163.94}, {"member": "bare Ru(0001)", "note": "2p3/2 of S in PhSH, bonded to H and C, and to 2 Ru of the surface; its sort is unchecked against measurements", "r²SCAN": 164.17, "RPBE": 164.12, "PBEsol": 164.15}, {"member": "Ru(0001), with a quarter layer of O in hcp hollows (2×2)", "note": "2p3/2 of S in PhSH, bonded to H and C, and to Ru of the surface; its sort is unchecked against measurements", "r²SCAN": 163.54, "RPBE": 163.55, "PBEsol": 163.51}, {"member": "bare Mo(110)", "note": "2p3/2 of S in PhSH, bonded to H and C, and to 2 Mo of the surface; its sort is unchecked against measurements", "r²SCAN": 164.13, "RPBE": 164.09, "PBEsol": 164.12}, {"member": "Mo(110), with half a layer of O in threefold hollows (2×1)", "note": "2p3/2 of S in PhSH, bonded to H and C, and to Mo of the surface; its sort is unchecked against measurements", "r²SCAN": 163.92, "RPBE": 163.9, "PBEsol": 163.87}, {"member": "bare W(110)", "note": "2p3/2 of S in PhSH, bonded to H and C, and to 2 W of the surface; its sort is unchecked against measurements", "r²SCAN": 164.21, "RPBE": 164.18, "PBEsol": 164.2}, {"member": "bare TiN(100)", "note": "2p3/2 of S in PhSH, bonded to H and C, and to Ti of the surface; its sort is unchecked against measurements", "r²SCAN": 164.54, "RPBE": 164.43, "PBEsol": 164.45}], "agreement": {"margin": 0.1, "all methods": {"on_each_member's_sign": {"agree": 8, "disagree": 0}, "on_each_pair's_order": {"agree": 22, "disagree": 0, "too_close_to_tell": 6}}, "RPBE against r²SCAN": {"on_each_member's_sign": {"agree": 8, "disagree": 0}, "on_each_pair's_order": {"agree": 22, "disagree": 0, "too_close_to_tell": 6}, "mean_difference": -0.0425, "mean_absolute_difference_as_percent_of_the_mean_size": 0.0, "mean_absolute_difference_in_changes_between_members_as_percent_of_their_mean_size": 12.1}, "PBEsol against r²SCAN": {"on_each_member's_sign": {"agree": 8, "disagree": 0}, "on_each_pair's_order": {"agree": 22, "disagree": 0, "too_close_to_tell": 6}, "mean_difference": -0.045, "mean_absolute_difference_as_percent_of_the_mean_size": 0.0, "mean_absolute_difference_in_changes_between_members_as_percent_of_their_mean_size": 12.1}}}, {"quantity": "shift from free PhSH's S bonded to H and C, in eV", "methods_and_checks": ["Plane-wave PAW DFT in VASP 6.6.1, as the difference of total energies with and without a core hole, corrected on a surface for the hole's periodic images. Each functional takes the same structure, which r²SCAN+rVV10 in our DFT code relaxed, mostly from a learned potential's proposal. Each element's binding energies are tied to one measured line, so the functionals' agreement on their size shows little, and it's their changes between members that test them. The runs have a frozen core, and on our test molecules r²SCAN's 2p shifts of Al, Si, P and S were on average 6 to 7% larger than all-electron PySCF's, by up to 0.6 eV, and some metals' were off by as large a share or more. A small shift whose initial- and final-state parts nearly cancel can be off by a larger one. A member with unlike atoms of an element gives the sort that its note names. Unless the quantity names an element, that atom can be of another element from one member to the next, as the one that binds comes first. Outside metals each face has its own zero, its vacuum level, so a change of binding energy between faces includes that of their potentials, and spectra wouldn't show it as it stands. Members can differ in their site and coverage, and their own records have the known errors."], "members": [{"member": "bare Cu(111)", "note": "2p3/2 of S in PhSH, bonded to H and C, and to Cu of the surface; counted from free PhSH's S bonded to H and C; its sort is unchecked against measurements", "r²SCAN": -0.57, "RPBE": -0.8, "PBEsol": -0.62}, {"member": "bare Co(0001)", "note": "2p3/2 of S in PhSH, bonded to H and C, and to 2 Co of the surface; counted from free PhSH's S bonded to H and C; its sort is unchecked against measurements", "r²SCAN": -0.4, "RPBE": -0.63, "PBEsol": -0.39}, {"member": "bare Ru(0001)", "note": "2p3/2 of S in PhSH, bonded to H and C, and to 2 Ru of the surface; counted from free PhSH's S bonded to H and C; its sort is unchecked against measurements", "r²SCAN": -0.19, "RPBE": -0.36, "PBEsol": -0.11}, {"member": "Ru(0001), with a quarter layer of O in hcp hollows (2×2)", "note": "2p3/2 of S in PhSH, bonded to H and C, and to Ru of the surface; counted from free PhSH's S bonded to H and C; its sort is unchecked against measurements", "r²SCAN": -0.66, "RPBE": -0.78, "PBEsol": -0.62}, {"member": "bare Mo(110)", "note": "2p3/2 of S in PhSH, bonded to H and C, and to 2 Mo of the surface; counted from free PhSH's S bonded to H and C; its sort is unchecked against measurements", "r²SCAN": -0.64, "RPBE": -0.82, "PBEsol": -0.57}, {"member": "Mo(110), with half a layer of O in threefold hollows (2×1)", "note": "2p3/2 of S in PhSH, bonded to H and C, and to Mo of the surface; counted from free PhSH's S bonded to H and C; its sort is unchecked against measurements", "r²SCAN": -0.39, "RPBE": -0.55, "PBEsol": -0.41}, {"member": "bare W(110)", "note": "2p3/2 of S in PhSH, bonded to H and C, and to 2 W of the surface; counted from free PhSH's S bonded to H and C; its sort is unchecked against measurements", "r²SCAN": -0.28, "RPBE": -0.49, "PBEsol": -0.32}, {"member": "bare TiN(100)", "note": "2p3/2 of S in PhSH, bonded to H and C, and to Ti of the surface; counted from free PhSH's S bonded to H and C; its sort is unchecked against measurements", "r²SCAN": -2.16, "RPBE": -2.3, "PBEsol": -2.08}, {"member": "hydroxylated α-Al₂O₃(0001), with 15.3 bridging OH per nm²", "note": "2p3/2 of S in PhSH (which has no bond to the surface), bonded to H and C; counted from free PhSH's S bonded to H and C; its sort is unchecked against measurements", "r²SCAN": -1.5, "HSE06": -1.48, "PBEsol": -1.54}, {"member": "hydroxylated monoclinic HfO₂(-111), with 2.3 terminal OH and 2.3 bridging OH per nm²", "note": "2p3/2 of S in PhSH, bonded to H and C, and to Hf of the surface; counted from free PhSH's S bonded to H and C; its sort is unchecked against measurements", "r²SCAN": -1.08, "HSE06": -1.03, "PBEsol": -1.13}, {"member": "amorphous SiO₂ with 4.1 OH per nm²", "note": "2p3/2 of S in PhSH (which has no bond to the surface), bonded to H and C; counted from free PhSH's S bonded to H and C; its sort is unchecked against measurements", "r²SCAN": -0.32, "HSE06": -0.32, "PBEsol": -0.36}, {"member": "α-cristobalite SiO₂(101) with 4.9 single silanols per nm²", "note": "2p3/2 of S in PhSH (which has no bond to the surface), bonded to H and C; counted from free PhSH's S bonded to H and C; its sort is unchecked against measurements", "r²SCAN": -0.17, "HSE06": -0.17, "PBEsol": -0.21}, {"member": "amorphous SiO₂ with 4.1 Si–CH₃ per nm²", "note": "2p3/2 of S in PhSH (which has no bond to the surface), bonded to H and C; counted from free PhSH's S bonded to H and C; its sort is unchecked against measurements", "r²SCAN": -1.09, "HSE06": -1.1, "PBEsol": -1.14}], "agreement": {"margin": 0.1, "all methods": {"on_each_member's_sign": {"agree": 13, "disagree": 0}, "on_each_pair's_order": {"agree": 66, "disagree": 0, "too_close_to_tell": 12}}, "PBEsol against r²SCAN": {"on_each_member's_sign": {"agree": 13, "disagree": 0}, "on_each_pair's_order": {"agree": 66, "disagree": 0, "too_close_to_tell": 12}, "mean_difference": -0.00385, "mean_absolute_difference_as_percent_of_the_mean_size": 6.5, "mean_absolute_difference_in_changes_between_members_as_percent_of_their_mean_size": 9.2}, "RPBE against r²SCAN": {"on_each_member's_sign": {"agree": 8, "disagree": 0}, "on_each_pair's_order": {"agree": 22, "disagree": 0, "too_close_to_tell": 6}, "mean_difference": -0.18, "mean_absolute_difference_as_percent_of_the_mean_size": 27.2, "mean_absolute_difference_in_changes_between_members_as_percent_of_their_mean_size": 8.3}, "HSE06 against r²SCAN": {"on_each_member's_sign": {"agree": 5, "disagree": 0}, "on_each_pair's_order": {"agree": 9, "disagree": 0, "too_close_to_tell": 1}, "mean_difference": 0.012, "mean_absolute_difference_as_percent_of_the_mean_size": 1.9, "mean_absolute_difference_in_changes_between_members_as_percent_of_their_mean_size": 4.1}}}, {"quantity": "C 1s binding energy from the Fermi level, in eV", "methods_and_checks": ["Plane-wave PAW DFT in VASP 6.6.1, as the difference of total energies with and without a core hole, corrected on a surface for the hole's periodic images. Each functional takes the same structure, which r²SCAN+rVV10 in our DFT code relaxed, mostly from a learned potential's proposal. Each element's binding energies are tied to one measured line, so the functionals' agreement on their size shows little, and it's their changes between members that test them. The runs have a frozen core, and on our test molecules r²SCAN's 2p shifts of Al, Si, P and S were on average 6 to 7% larger than all-electron PySCF's, by up to 0.6 eV, and some metals' were off by as large a share or more. A small shift whose initial- and final-state parts nearly cancel can be off by a larger one. A member with unlike atoms of an element gives the sort that its note names. Unless the quantity names an element, that atom can be of another element from one member to the next, as the one that binds comes first. Outside metals each face has its own zero, its vacuum level, so a change of binding energy between faces includes that of their potentials, and spectra wouldn't show it as it stands. Members can differ in their site and coverage, and their own records have the known errors."], "members": [{"member": "bare Cu(111)", "note": "1s of C in PhSH, bonded to 2 C and S; its sort is unchecked against measurements", "r²SCAN": 285.26, "RPBE": 285.16, "PBEsol": 285.24}, {"member": "bare Co(0001)", "note": "1s of C in PhSH, bonded to H and 2 C, and to Co of the surface; the mean of 2 at 284.34 and 2 at 284.84 in r²SCAN; its sort is unchecked against measurements", "r²SCAN": 284.59, "RPBE": 284.58, "PBEsol": 284.66}, {"member": "bare Ru(0001)", "note": "1s of C in PhSH, bonded to H and 2 C, and to Ru of the surface; the mean of 2 at 284.29 and 1 at 284.70 in r²SCAN; its sort is unchecked against measurements", "r²SCAN": 284.42, "RPBE": 284.42, "PBEsol": 284.51}, {"member": "Ru(0001), with a quarter layer of O in hcp hollows (2×2)", "note": "1s of C in PhSH, bonded to 2 C and S; its sort is unchecked against measurements", "r²SCAN": 284.75, "RPBE": 284.71, "PBEsol": 284.78}, {"member": "bare Mo(110)", "note": "1s of C in PhSH, bonded to H and 2 C, and to 2 Mo of the surface; its sort is unchecked against measurements", "r²SCAN": 284.62, "RPBE": 284.63, "PBEsol": 284.75}, {"member": "Mo(110), with half a layer of O in threefold hollows (2×1)", "note": "1s of C in PhSH, bonded to 2 C and S; its sort is unchecked against measurements", "r²SCAN": 285.11, "RPBE": 285.03, "PBEsol": 285.13}, {"member": "bare W(110)", "note": "1s of C in PhSH, bonded to H and 2 C, and to 2 W of the surface; the mean of 1 at 284.43 and 2 at 284.72 in r²SCAN; its sort is unchecked against measurements", "r²SCAN": 284.62, "RPBE": 284.64, "PBEsol": 284.75}, {"member": "bare TiN(100)", "note": "1s of C in PhSH, bonded to 2 C and S; its sort is unchecked against measurements", "r²SCAN": 285.72, "RPBE": 285.6, "PBEsol": 285.74}]}, {"quantity": "shift from free PhSH's C bonded to 2 C and S, in eV", "methods_and_checks": ["Plane-wave PAW DFT in VASP 6.6.1, as the difference of total energies with and without a core hole, corrected on a surface for the hole's periodic images. Each functional takes the same structure, which r²SCAN+rVV10 in our DFT code relaxed, mostly from a learned potential's proposal. Each element's binding energies are tied to one measured line, so the functionals' agreement on their size shows little, and it's their changes between members that test them. The runs have a frozen core, and on our test molecules r²SCAN's 2p shifts of Al, Si, P and S were on average 6 to 7% larger than all-electron PySCF's, by up to 0.6 eV, and some metals' were off by as large a share or more. A small shift whose initial- and final-state parts nearly cancel can be off by a larger one. A member with unlike atoms of an element gives the sort that its note names. Unless the quantity names an element, that atom can be of another element from one member to the next, as the one that binds comes first. Outside metals each face has its own zero, its vacuum level, so a change of binding energy between faces includes that of their potentials, and spectra wouldn't show it as it stands. Members can differ in their site and coverage, and their own records have the known errors."], "members": [{"member": "bare Cu(111)", "note": "1s of C in PhSH, bonded to 2 C and S; counted from free PhSH's C bonded to 2 C and S; its sort is unchecked against measurements", "r²SCAN": -1.04, "RPBE": -1.25, "PBEsol": -1.09}, {"member": "bare Co(0001)", "note": "1s of C in PhSH, bonded to 2 C and S, and to Co of the surface; counted from free PhSH's C bonded to 2 C and S; its sort is unchecked against measurements", "r²SCAN": -1.31, "RPBE": -1.4, "PBEsol": -1.18}, {"member": "bare Ru(0001)", "note": "1s of C in PhSH, bonded to 2 C and S, and to Ru of the surface; counted from free PhSH's C bonded to 2 C and S; its sort is unchecked against measurements", "r²SCAN": -1.08, "RPBE": -1.16, "PBEsol": -0.94}, {"member": "Ru(0001), with a quarter layer of O in hcp hollows (2×2)", "note": "1s of C in PhSH, bonded to 2 C and S; counted from free PhSH's C bonded to 2 C and S; its sort is unchecked against measurements", "r²SCAN": -1.19, "RPBE": -1.29, "PBEsol": -1.17}, {"member": "bare Mo(110)", "note": "1s of C in PhSH, bonded to 2 C and S, and to Mo of the surface; counted from free PhSH's C bonded to 2 C and S; its sort is unchecked against measurements", "r²SCAN": -1.78, "RPBE": -1.84, "PBEsol": -1.63}, {"member": "Mo(110), with half a layer of O in threefold hollows (2×1)", "note": "1s of C in PhSH, bonded to 2 C and S; counted from free PhSH's C bonded to 2 C and S; its sort is unchecked against measurements", "r²SCAN": -0.95, "RPBE": -1.08, "PBEsol": -0.97}, {"member": "bare W(110)", "note": "1s of C in PhSH, bonded to 2 C and S, and to W of the surface; counted from free PhSH's C bonded to 2 C and S; its sort is unchecked against measurements", "r²SCAN": -1.54, "RPBE": -1.64, "PBEsol": -1.48}, {"member": "bare TiN(100)", "note": "1s of C in PhSH, bonded to 2 C and S; counted from free PhSH's C bonded to 2 C and S; its sort is unchecked against measurements", "r²SCAN": -2.72, "RPBE": -2.79, "PBEsol": -2.6}, {"member": "hydroxylated α-Al₂O₃(0001), with 15.3 bridging OH per nm²", "note": "1s of C in PhSH (which has no bond to the surface), bonded to 2 C and S; counted from free PhSH's C bonded to 2 C and S; its sort is unchecked against measurements", "r²SCAN": -1.1, "HSE06": -1.1, "PBEsol": -1.14}, {"member": "hydroxylated monoclinic HfO₂(-111), with 2.3 terminal OH and 2.3 bridging OH per nm²", "note": "1s of C in PhSH, bonded to 2 C and S; counted from free PhSH's C bonded to 2 C and S; its sort is unchecked against measurements", "r²SCAN": -0.76, "HSE06": -0.74, "PBEsol": -0.82}, {"member": "amorphous SiO₂ with 4.1 OH per nm²", "note": "1s of C in PhSH (which has no bond to the surface), bonded to 2 C and S; counted from free PhSH's C bonded to 2 C and S; its sort is unchecked against measurements", "r²SCAN": -0.55, "HSE06": -0.57, "PBEsol": -0.61}, {"member": "α-cristobalite SiO₂(101) with 4.9 single silanols per nm²", "note": "1s of C in PhSH (which has no bond to the surface), bonded to 2 C and S; counted from free PhSH's C bonded to 2 C and S; its sort is unchecked against measurements", "r²SCAN": 0.01, "HSE06": 0.0, "PBEsol": -0.03}, {"member": "amorphous SiO₂ with 4.1 Si–CH₃ per nm²", "note": "1s of C in PhSH (which has no bond to the surface), bonded to 2 C and S; counted from free PhSH's C bonded to 2 C and S; its sort is unchecked against measurements", "r²SCAN": -1.04, "HSE06": -1.06, "PBEsol": -1.09}], "agreement": {"margin": 0.1, "all methods": {"on_each_member's_sign": {"agree": 12, "disagree": 0, "too_close_to_tell": 1}, "on_each_pair's_order": {"agree": 62, "disagree": 0, "too_close_to_tell": 16}}, "PBEsol against r²SCAN": {"on_each_member's_sign": {"agree": 12, "disagree": 0, "too_close_to_tell": 1}, "on_each_pair's_order": {"agree": 62, "disagree": 0, "too_close_to_tell": 16}, "mean_difference": 0.0231, "mean_absolute_difference_as_percent_of_the_mean_size": 6.2, "mean_absolute_difference_in_changes_between_members_as_percent_of_their_mean_size": 13.8}, "RPBE against r²SCAN": {"on_each_member's_sign": {"agree": 8, "disagree": 0}, "on_each_pair's_order": {"agree": 24, "disagree": 0, "too_close_to_tell": 4}, "mean_difference": -0.105, "mean_absolute_difference_as_percent_of_the_mean_size": 7.2, "mean_absolute_difference_in_changes_between_members_as_percent_of_their_mean_size": 8.1}, "HSE06 against r²SCAN": {"on_each_member's_sign": {"agree": 4, "disagree": 0, "too_close_to_tell": 1}, "on_each_pair's_order": {"agree": 9, "disagree": 0, "too_close_to_tell": 1}, "mean_difference": -0.006, "mean_absolute_difference_as_percent_of_the_mean_size": 2.0, "mean_absolute_difference_in_changes_between_members_as_percent_of_their_mean_size": 3.7}}}, {"quantity": "shift from free PhSH's C bonded to H and 2 C, in eV", "methods_and_checks": ["Plane-wave PAW DFT in VASP 6.6.1, as the difference of total energies with and without a core hole, corrected on a surface for the hole's periodic images. Each functional takes the same structure, which r²SCAN+rVV10 in our DFT code relaxed, mostly from a learned potential's proposal. Each element's binding energies are tied to one measured line, so the functionals' agreement on their size shows little, and it's their changes between members that test them. The runs have a frozen core, and on our test molecules r²SCAN's 2p shifts of Al, Si, P and S were on average 6 to 7% larger than all-electron PySCF's, by up to 0.6 eV, and some metals' were off by as large a share or more. A small shift whose initial- and final-state parts nearly cancel can be off by a larger one. A member with unlike atoms of an element gives the sort that its note names. Unless the quantity names an element, that atom can be of another element from one member to the next, as the one that binds comes first. Outside metals each face has its own zero, its vacuum level, so a change of binding energy between faces includes that of their potentials, and spectra wouldn't show it as it stands. Members can differ in their site and coverage, and their own records have the known errors."], "members": [{"member": "bare Cu(111)", "note": "1s of C in PhSH, bonded to H and 2 C; counted from free PhSH's C bonded to H and 2 C (the one at 290.37 eV in r²SCAN, 1.39 and 1.39 Å from its heavy neighbours); its sort is unchecked against measurements. Of its like atoms that share a line, only the one with the hole gives the shift. They differ in the gas, so a step to another member can include a change of atom.", "r²SCAN": -0.94, "RPBE": -1.15, "PBEsol": -0.98}, {"member": "bare Co(0001)", "note": "1s of C in PhSH, bonded to H and 2 C, and to Co of the surface; the mean of 2 at -1.01 and 2 at -0.41 in r²SCAN; counted from free PhSH's C bonded to H and 2 C (the mean of 2 such atoms, at 290.37 eV in r²SCAN) and free PhSH's C bonded to H and 2 C (the mean of 2 such atoms, at 290.26 eV in r²SCAN); its sort is unchecked against measurements", "r²SCAN": -0.71, "RPBE": -0.84, "PBEsol": -0.62}, {"member": "bare Ru(0001)", "note": "1s of C in PhSH, bonded to H and 2 C, and to Ru of the surface; the mean of 2 at -1.03 and 1 at -0.53 in r²SCAN; counted from free PhSH's C bonded to H and 2 C (the mean of 2 such atoms, at 290.37 eV in r²SCAN) and free PhSH's C bonded to H and 2 C (the one at 290.28 eV in r²SCAN, 1.39 and 1.40 Å from its heavy neighbours); its sort is unchecked against measurements", "r²SCAN": -0.87, "RPBE": -0.94, "PBEsol": -0.72}, {"member": "Ru(0001), with a quarter layer of O in hcp hollows (2×2)", "note": "1s of C in PhSH, bonded to H and 2 C; counted from free PhSH's C bonded to H and 2 C (the one at 290.37 eV in r²SCAN, 1.39 and 1.39 Å from its heavy neighbours); its sort is unchecked against measurements. Of its like atoms that share a line, only the one with the hole gives the shift. They differ in the gas, so a step to another member can include a change of atom.", "r²SCAN": -0.78, "RPBE": -0.89, "PBEsol": -0.77}, {"member": "bare Mo(110)", "note": "1s of C in PhSH, bonded to H and 2 C, and to 2 Mo of the surface; counted from free PhSH's C bonded to H and 2 C (the one at 290.24 eV in r²SCAN, 1.39 and 1.40 Å from its heavy neighbours); its sort is unchecked against measurements", "r²SCAN": -0.99, "RPBE": -1.06, "PBEsol": -0.83}, {"member": "Mo(110), with half a layer of O in threefold hollows (2×1)", "note": "1s of C in PhSH, bonded to H and 2 C; counted from free PhSH's C bonded to H and 2 C (the one at 290.37 eV in r²SCAN, 1.39 and 1.39 Å from its heavy neighbours); its sort is unchecked against measurements. Of its like atoms that share a line, only the one with the hole gives the shift. They differ in the gas, so a step to another member can include a change of atom.", "r²SCAN": -0.83, "RPBE": -0.97, "PBEsol": -0.85}, {"member": "bare W(110)", "note": "1s of C in PhSH, bonded to H and 2 C, and to 2 W of the surface; the mean of 1 at -0.75 and 2 at -0.63 in r²SCAN; counted from free PhSH's C bonded to H and 2 C (the one at 290.09 eV in r²SCAN, 1.39 and 1.39 Å from its heavy neighbours) and free PhSH's C bonded to H and 2 C (the mean of 2 such atoms, at 290.26 eV in r²SCAN); its sort is unchecked against measurements", "r²SCAN": -0.67, "RPBE": -0.78, "PBEsol": -0.62}, {"member": "bare TiN(100)", "note": "1s of C in PhSH, bonded to H and 2 C; counted from free PhSH's C bonded to H and 2 C (the one at 290.37 eV in r²SCAN, 1.39 and 1.39 Å from its heavy neighbours); its sort is unchecked against measurements. Of its like atoms that share a line, only the one with the hole gives the shift. They differ in the gas, so a step to another member can include a change of atom.", "r²SCAN": -2.62, "RPBE": -2.69, "PBEsol": -2.49}, {"member": "hydroxylated α-Al₂O₃(0001), with 15.3 bridging OH per nm²", "note": "1s of C in PhSH (which has no bond to the surface), bonded to H and 2 C; counted from free PhSH's C bonded to H and 2 C (the mean of 5 such atoms, at 290.27 eV in r²SCAN, which lie from 290.09 to 290.37); its sort is unchecked against measurements", "r²SCAN": -0.87, "HSE06": -0.87, "PBEsol": -0.91}, {"member": "hydroxylated monoclinic HfO₂(-111), with 2.3 terminal OH and 2.3 bridging OH per nm²", "note": "1s of C in PhSH, bonded to H and 2 C; counted from free PhSH's C bonded to H and 2 C (the one at 290.36 eV in r²SCAN, 1.39 and 1.39 Å from its heavy neighbours); its sort is unchecked against measurements. Of its like atoms that share a line, only the one with the hole gives the shift. They differ in the gas, so a step to another member can include a change of atom.", "r²SCAN": -0.62, "HSE06": -0.61, "PBEsol": -0.68}, {"member": "amorphous SiO₂ with 4.1 OH per nm²", "note": "1s of C in PhSH (which has no bond to the surface), bonded to H and 2 C; counted from free PhSH's C bonded to H and 2 C (the one at 290.37 eV in r²SCAN, 1.39 and 1.39 Å from its heavy neighbours); its sort is unchecked against measurements. Of its like atoms that share a line, only the one with the hole gives the shift. They differ in the gas, so a step to another member can include a change of atom.", "r²SCAN": -0.74, "HSE06": -0.76, "PBEsol": -0.79}, {"member": "α-cristobalite SiO₂(101) with 4.9 single silanols per nm²", "note": "1s of C in PhSH (which has no bond to the surface), bonded to H and 2 C; counted from free PhSH's C bonded to H and 2 C (the mean of 5 such atoms, at 290.27 eV in r²SCAN, which lie from 290.09 to 290.37); its sort is unchecked against measurements", "r²SCAN": -0.1, "HSE06": -0.1, "PBEsol": -0.13}, {"member": "amorphous SiO₂ with 4.1 Si–CH₃ per nm²", "note": "1s of C in PhSH (which has no bond to the surface), bonded to H and 2 C; counted from free PhSH's C bonded to H and 2 C (the mean of 5 such atoms, at 290.27 eV in r²SCAN, which lie from 290.09 to 290.37); its sort is unchecked against measurements", "r²SCAN": -1.12, "HSE06": -1.14, "PBEsol": -1.16}], "agreement": {"margin": 0.1, "all methods": {"on_each_member's_sign": {"agree": 12, "disagree": 0, "too_close_to_tell": 1}, "on_each_pair's_order": {"agree": 52, "disagree": 0, "too_close_to_tell": 26}}, "PBEsol against r²SCAN": {"on_each_member's_sign": {"agree": 12, "disagree": 0, "too_close_to_tell": 1}, "on_each_pair's_order": {"agree": 52, "disagree": 0, "too_close_to_tell": 26}, "mean_difference": 0.0238, "mean_absolute_difference_as_percent_of_the_mean_size": 7.3, "mean_absolute_difference_in_changes_between_members_as_percent_of_their_mean_size": 18.1}, "RPBE against r²SCAN": {"on_each_member's_sign": {"agree": 8, "disagree": 0}, "on_each_pair's_order": {"agree": 19, "disagree": 0, "too_close_to_tell": 9}, "mean_difference": -0.114, "mean_absolute_difference_as_percent_of_the_mean_size": 10.8, "mean_absolute_difference_in_changes_between_members_as_percent_of_their_mean_size": 9.7}, "HSE06 against r²SCAN": {"on_each_member's_sign": {"agree": 4, "disagree": 0, "too_close_to_tell": 1}, "on_each_pair's_order": {"agree": 10, "disagree": 0}, "mean_difference": -0.006, "mean_absolute_difference_as_percent_of_the_mean_size": 1.4, "mean_absolute_difference_in_changes_between_members_as_percent_of_their_mean_size": 3.5}}}, {"quantity": "shift from the substrate's own line, of a surface atom that the species has changed, in eV", "methods_and_checks": ["Plane-wave PAW DFT in VASP 6.6.1, as the difference of total energies with and without a core hole, corrected on a surface for the hole's periodic images. Each functional takes the same structure, which r²SCAN+rVV10 in our DFT code relaxed, mostly from a learned potential's proposal. Each element's binding energies are tied to one measured line, so the functionals' agreement on their size shows little, and it's their changes between members that test them. The runs have a frozen core, and on our test molecules r²SCAN's 2p shifts of Al, Si, P and S were on average 6 to 7% larger than all-electron PySCF's, by up to 0.6 eV, and some metals' were off by as large a share or more. A small shift whose initial- and final-state parts nearly cancel can be off by a larger one. A member with unlike atoms of an element gives the sort that its note names. Unless the quantity names an element, that atom can be of another element from one member to the next, as the one that binds comes first. Outside metals each face has its own zero, its vacuum level, so a change of binding energy between faces includes that of their potentials, and spectra wouldn't show it as it stands. Members can differ in their site and coverage, and their own records have the known errors."], "members": [{"member": "bare Cu(111)", "note": "2p3/2 of surface Cu bonded to 9 Cu, and to S of the species; its sort is unchecked against measurements", "r²SCAN": -0.02, "RPBE": -0.03, "PBEsol": -0.03}, {"member": "bare Co(0001)", "note": "2p3/2 of surface Co bonded to 9 Co, and to 2 C of the species; its own record has a doubt; its sort is unchecked against measurements", "r²SCAN": -0.04, "RPBE": -0.11, "PBEsol": -0.12}, {"member": "bare Ru(0001)", "note": "3d5/2 of surface Ru bonded to 9 Ru, and to C of the species; its sort is unchecked against measurements", "r²SCAN": -0.28, "RPBE": -0.25, "PBEsol": -0.23}, {"member": "Ru(0001), with a quarter layer of O in hcp hollows (2×2)", "note": "3d5/2 of surface Ru bonded to 9 Ru, and to S of the species; its sort is unchecked against measurements", "r²SCAN": -0.36, "RPBE": -0.33, "PBEsol": -0.31}, {"member": "bare Mo(110)", "note": "3d5/2 of surface Mo bonded to 10 Mo, and to 3 C of the species; its sort is unchecked against measurements", "r²SCAN": -0.21, "RPBE": -0.2, "PBEsol": -0.2}, {"member": "Mo(110), with half a layer of O in threefold hollows (2×1)", "note": "3d5/2 of surface Mo bonded to O and 10 Mo, and to S of the species; its sort is unchecked against measurements", "r²SCAN": 0.19, "RPBE": 0.14, "PBEsol": 0.15}, {"member": "bare W(110)", "note": "4f7/2 of surface W bonded to 10 W, and to 2 C of the species; its sort is unchecked against measurements", "r²SCAN": -0.18, "RPBE": -0.17, "PBEsol": -0.16}, {"member": "bare TiN(100)", "note": "2p3/2 of surface Ti bonded to 5 N, and to S of the species; its sort is unchecked against measurements", "r²SCAN": 0.07, "RPBE": 0.04, "PBEsol": 0.04}, {"member": "hydroxylated monoclinic HfO₂(-111), with 2.3 terminal OH and 2.3 bridging OH per nm²", "note": "4f7/2 of surface Hf bonded to 6 O, and to S of the species; its sort is unchecked against measurements", "r²SCAN": 0.04, "HSE06": 0.05, "PBEsol": 0.04}], "agreement": {"margin": 0.1, "all methods": {"on_each_member's_sign": {"agree": 5, "disagree": 0, "too_close_to_tell": 4}, "on_each_pair's_order": {"agree": 24, "disagree": 0, "too_close_to_tell": 12}}, "PBEsol against r²SCAN": {"on_each_member's_sign": {"agree": 5, "disagree": 0, "too_close_to_tell": 4}, "on_each_pair's_order": {"agree": 25, "disagree": 0, "too_close_to_tell": 11}, "mean_difference": -0.00333, "mean_absolute_difference_as_percent_of_the_mean_size": 20.9, "mean_absolute_difference_in_changes_between_members_as_percent_of_their_mean_size": 23.3}, "RPBE against r²SCAN": {"on_each_member's_sign": {"agree": 5, "disagree": 0, "too_close_to_tell": 3}, "on_each_pair's_order": {"agree": 19, "disagree": 0, "too_close_to_tell": 9}, "mean_difference": -0.01, "mean_absolute_difference_as_percent_of_the_mean_size": 17.8, "mean_absolute_difference_in_changes_between_members_as_percent_of_their_mean_size": 19.7}}}, {"quantity": "S 2p3/2 binding energy from the clean face's vacuum level, in eV", "methods_and_checks": ["Plane-wave PAW DFT in VASP 6.6.1, as the difference of total energies with and without a core hole, corrected on a surface for the hole's periodic images. Each functional takes the same structure, which r²SCAN+rVV10 in our DFT code relaxed, mostly from a learned potential's proposal. Each element's binding energies are tied to one measured line, so the functionals' agreement on their size shows little, and it's their changes between members that test them. The runs have a frozen core, and on our test molecules r²SCAN's 2p shifts of Al, Si, P and S were on average 6 to 7% larger than all-electron PySCF's, by up to 0.6 eV, and some metals' were off by as large a share or more. A small shift whose initial- and final-state parts nearly cancel can be off by a larger one. A member with unlike atoms of an element gives the sort that its note names. Unless the quantity names an element, that atom can be of another element from one member to the next, as the one that binds comes first. Outside metals each face has its own zero, its vacuum level, so a change of binding energy between faces includes that of their potentials, and spectra wouldn't show it as it stands. Members can differ in their site and coverage, and their own records have the known errors."], "members": [{"member": "hydroxylated α-Al₂O₃(0001), with 15.3 bridging OH per nm²", "note": "2p3/2 of S in PhSH (which has no bond to the surface), bonded to H and C; its sort is unchecked against measurements", "r²SCAN": 167.9, "HSE06": 167.94, "PBEsol": 167.89}, {"member": "hydroxylated monoclinic HfO₂(-111), with 2.3 terminal OH and 2.3 bridging OH per nm²", "note": "2p3/2 of S in PhSH, bonded to H and C, and to Hf of the surface; its sort is unchecked against measurements", "r²SCAN": 168.32, "HSE06": 168.39, "PBEsol": 168.3}, {"member": "amorphous SiO₂ with 4.1 OH per nm²", "note": "2p3/2 of S in PhSH (which has no bond to the surface), bonded to H and C; its sort is unchecked against measurements", "r²SCAN": 169.08, "HSE06": 169.11, "PBEsol": 169.08}, {"member": "α-cristobalite SiO₂(101) with 4.9 single silanols per nm²", "note": "2p3/2 of S in PhSH (which has no bond to the surface), bonded to H and C; its sort is unchecked against measurements", "r²SCAN": 169.23, "HSE06": 169.26, "PBEsol": 169.23}, {"member": "amorphous SiO₂ with 4.1 Si–CH₃ per nm²", "note": "2p3/2 of S in PhSH (which has no bond to the surface), bonded to H and C; its sort is unchecked against measurements", "r²SCAN": 168.32, "HSE06": 168.33, "PBEsol": 168.3}], "agreement": {"margin": 0.1, "all methods": {"on_each_member's_sign": {"agree": 5, "disagree": 0}, "on_each_pair's_order": {"agree": 9, "disagree": 0, "too_close_to_tell": 1}}, "HSE06 against r²SCAN": {"on_each_member's_sign": {"agree": 5, "disagree": 0}, "on_each_pair's_order": {"agree": 9, "disagree": 0, "too_close_to_tell": 1}, "mean_difference": 0.036, "mean_absolute_difference_as_percent_of_the_mean_size": 0.0, "mean_absolute_difference_in_changes_between_members_as_percent_of_their_mean_size": 3.8}, "PBEsol against r²SCAN": {"on_each_member's_sign": {"agree": 5, "disagree": 0}, "on_each_pair's_order": {"agree": 9, "disagree": 0, "too_close_to_tell": 1}, "mean_difference": -0.01, "mean_absolute_difference_as_percent_of_the_mean_size": 0.0, "mean_absolute_difference_in_changes_between_members_as_percent_of_their_mean_size": 1.8}}}, {"quantity": "C 1s binding energy from the clean face's vacuum level, in eV", "methods_and_checks": ["Plane-wave PAW DFT in VASP 6.6.1, as the difference of total energies with and without a core hole, corrected on a surface for the hole's periodic images. Each functional takes the same structure, which r²SCAN+rVV10 in our DFT code relaxed, mostly from a learned potential's proposal. Each element's binding energies are tied to one measured line, so the functionals' agreement on their size shows little, and it's their changes between members that test them. The runs have a frozen core, and on our test molecules r²SCAN's 2p shifts of Al, Si, P and S were on average 6 to 7% larger than all-electron PySCF's, by up to 0.6 eV, and some metals' were off by as large a share or more. A small shift whose initial- and final-state parts nearly cancel can be off by a larger one. A member with unlike atoms of an element gives the sort that its note names. Unless the quantity names an element, that atom can be of another element from one member to the next, as the one that binds comes first. Outside metals each face has its own zero, its vacuum level, so a change of binding energy between faces includes that of their potentials, and spectra wouldn't show it as it stands. Members can differ in their site and coverage, and their own records have the known errors."], "members": [{"member": "hydroxylated α-Al₂O₃(0001), with 15.3 bridging OH per nm²", "note": "1s of C in PhSH (which has no bond to the surface), bonded to 2 C and S; its sort is unchecked against measurements", "r²SCAN": 290.05, "HSE06": 290.11, "PBEsol": 290.11}, {"member": "hydroxylated monoclinic HfO₂(-111), with 2.3 terminal OH and 2.3 bridging OH per nm²", "note": "1s of C in PhSH, bonded to 2 C and S; its sort is unchecked against measurements", "r²SCAN": 290.39, "HSE06": 290.46, "PBEsol": 290.42}, {"member": "amorphous SiO₂ with 4.1 OH per nm²", "note": "1s of C in PhSH (which has no bond to the surface), bonded to 2 C and S; its sort is unchecked against measurements", "r²SCAN": 290.6, "HSE06": 290.64, "PBEsol": 290.64}, {"member": "α-cristobalite SiO₂(101) with 4.9 single silanols per nm²", "note": "1s of C in PhSH (which has no bond to the surface), bonded to 2 C and S; its sort is unchecked against measurements", "r²SCAN": 291.15, "HSE06": 291.21, "PBEsol": 291.22}, {"member": "amorphous SiO₂ with 4.1 Si–CH₃ per nm²", "note": "1s of C in PhSH (which has no bond to the surface), bonded to 2 C and S; its sort is unchecked against measurements", "r²SCAN": 290.1, "HSE06": 290.15, "PBEsol": 290.15}], "agreement": {"margin": 0.1, "all methods": {"on_each_member's_sign": {"agree": 5, "disagree": 0}, "on_each_pair's_order": {"agree": 9, "disagree": 0, "too_close_to_tell": 1}}, "HSE06 against r²SCAN": {"on_each_member's_sign": {"agree": 5, "disagree": 0}, "on_each_pair's_order": {"agree": 9, "disagree": 0, "too_close_to_tell": 1}, "mean_difference": 0.056, "mean_absolute_difference_as_percent_of_the_mean_size": 0.0, "mean_absolute_difference_in_changes_between_members_as_percent_of_their_mean_size": 2.6}, "PBEsol against r²SCAN": {"on_each_member's_sign": {"agree": 5, "disagree": 0}, "on_each_pair's_order": {"agree": 9, "disagree": 0, "too_close_to_tell": 1}, "mean_difference": 0.05, "mean_absolute_difference_as_percent_of_the_mean_size": 0.0, "mean_absolute_difference_in_changes_between_members_as_percent_of_their_mean_size": 3.7}}}]}